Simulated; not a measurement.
{"material": "amorphous La₇₆Ti₂₄ oxide", "family": "amorphous high-κ oxides", "design": {"base": "La", "second": "Ti", "second_percent": 24, "third": null, "third_percent": 0, "fourth": null, "fourth_percent": 0, "nitrogen": 0}, "nominal_atomic_percent": {"La": 29.01, "O": 61.83, "Ti": 9.16}, "method": "One cell of this glass, which learned potentials quenched from the melt and DFT then relaxed. One cell's values scatter about the glass's. Springs kept the hot anions from pairing. So fast a quench leaves more disorder than a real glass has, and the composition may really crystallise or unmix. VASP then calculated the cells in r²SCAN+rVV10 at one k-point, without spin. A cell counts as relaxed if no force is over 0.15 eV/Å. A learned potential proposes how the ions follow a strain or a field, and directions in which it slides are pinned. That can leave one cell's modulus a fifth too high. The moduli are Voigt's averages, an upper bound. Neighbours are counted within 1.32 times the cation's usual distance to its three nearest anions, and their means are over the cations. The mean bond length averages each kind of bond's median. The formation energy is from the elements' crystals and molecules, whose runs had their own cutoff and k-meshes, with no correction. The electrons' responses are plain r²SCAN's. The spectrum is of independent electrons on a finer mesh, with the empty bands raised by HSE06's shift. Tauc's line is fitted where α is 30,000 to 200,000 per cm, and no gap is given where it ends well below the cells' lowest transitions. The index is at 633 nm, from ε∞ in a finite field, with that spectrum's dispersion.", "check_against_measurements": {"summary": "Against measurements on dense films and bulk glasses of oxides and oxynitrides, this method's mean error, and its root-mean-square error in a change, were: density 1% low and 5% (45 cases); Young's modulus 18% low and 21% (29 cases); index 1% high and 3% (34 cases); dielectric constant κ 3% low and 37% (76 cases); Tauc gap 13% low and 23% (31 cases, and 1 with no value). Over amorphous materials of all sorts, they were 1% high and 2% for 50 bond lengths, and 1% high and 13% for 53 coordination numbers. No formation energy or thermal conductivity was compared.", "properties": {"density": {"bar": "met", "least_change_taken_as_resolved": "12%"}, "Young's modulus": {"bar": "missed, with an error in a change of 21% (23% among films), against a bar of 11% and 64% for predicting no change", "least_change_taken_as_resolved": "26%"}, "refractive index": {"bar": "missed, with an error in a change of 4.1% among films, against a bar of 3.5% and 19% for predicting no change", "least_change_taken_as_resolved": "7%"}, "dielectric constant κ": {"bar": "missed, with an error in a change of 37% (45% among films), against a bar of 15% and 90% for predicting no change", "least_change_taken_as_resolved": "57%"}, "Tauc gap": {"bar": "missed, with an error in a change of 23%, against a bar of 9% and 39% for predicting no change", "least_change_taken_as_resolved": "26%"}, "mean bond length": {"bar": "missed, with an error in a change of 2.7% among films, against a bar of 2% and 22% for predicting no change", "least_change_taken_as_resolved": "4%"}, "mean coordination number": {"bar": "missed, with an error in a change of 13% (15% among films), against a bar of 10% and 69% for predicting no change", "least_change_taken_as_resolved": "17%"}}}, "known_limit": "In the comparison with measurements, five of nine films with much La or Zr had a calculated κ of 1.6 to 1.8 times the measured one, though two of LaLuO₃ had a third too little. So a rise in κ that comes from adding either may not be real.", "atoms_in_the_cell": {"La": 30, "O": 63, "Ti": 9}, "density_g_per_cm3": 5.819, "youngs_modulus_gpa": 87.879, "mean_coordination": 6.359, "mean_bond_length_angstrom": 2.38, "formation_energy_ev_per_atom": -3.648, "bulk_modulus_gpa": 79.508, "shear_modulus_gpa": 33.394, "failures": [], "structure_from_the_learned_potential": {"cubic_cell_side_angstrom": 11.681, "positions_angstrom": {"La": [[9.472, 6.03, 0.332], [3.452, 6.676, 3.492], [3.742, 9.288, 0.693], [1.353, 3.349, 8.911], [10.518, 10.152, 0.567], [5.275, 5.41, 0.419], [3.086, 0.163, 6.959], [5.866, 7.487, 6.363], [7.215, 7.967, 9.786], [10.82, 1.461, 5.768], [11.06, 2.417, 0.448], [1.676, 0.23, 3.2], [11.335, 7.454, 3.005], [9.476, 9.802, 7.11], [1.489, 6.326, 0.192], [7.586, 2.623, 0.316], [3.498, 3.475, 6.024], [9.206, 4.167, 3.559], [7.156, 1.166, 6.171], [4.978, 2.143, 9.725], [7.895, 4.349, 8.648], [0.482, 5.076, 5.865], [1.456, 8.949, 5.678], [4.887, 1.887, 2.949], [4.847, 10.135, 4.095], [9.221, 0.607, 9.604], [8.284, 0.457, 2.994], [0.779, 9.133, 9.289], [7.409, 8.321, 2.178], [3.828, 6.277, 8.906]], "O": [[0.595, 0.267, 0.888], [3.198, 1.622, 4.672], [4.49, 11.62, 8.951], [8.36, 7.536, 6.916], [9.434, 9.819, 2.561], [8.814, 11.001, 5.071], [5.594, 5.2, 2.813], [11.557, 3.366, 3.928], [6.114, 6.056, 8.477], [7.213, 6.854, 0.205], [10.86, 4.858, 7.919], [0.626, 6.657, 9.665], [0.231, 1.162, 10.009], [11.371, 10.734, 5.903], [0.222, 5.271, 2.013], [10.209, 5.877, 4.894], [8.824, 2.292, 4.936], [6.661, 2.541, 8.047], [7.26, 8.067, 4.511], [2.351, 5.117, 7.528], [1.833, 2.519, 1.875], [7.205, 2.54, 2.543], [10.052, 8.523, 4.937], [5.361, 10.742, 6.591], [5.684, 3.039, 4.993], [4.714, 2.909, 0.66], [11.058, 7.79, 0.537], [9.281, 0.716, 7.395], [5.102, 8.535, 8.408], [3.687, 11.237, 2.279], [10.798, 0.425, 3.542], [9.332, 0.689, 0.602], [2.713, 10.695, 4.947], [5.012, 8.314, 2.39], [0.418, 9.712, 3.447], [3.347, 2.321, 8.051], [1.056, 3.857, 11.268], [2.809, 1.641, 10.958], [0.887, 2.738, 6.688], [6.637, 4.158, 10.573], [2.085, 9.936, 7.707], [6.187, 0.382, 4.129], [7.42, 10.225, 8.572], [9.425, 3.87, 1.235], [7.632, 5.414, 5.129], [10.483, 10.197, 9.501], [11.229, 7.89, 7.532], [3.516, 4.304, 10.362], [2.177, 7.807, 1.815], [4.803, 5.551, 5.484], [5.674, 9.668, 10.862], [8.321, 9.57, 11.441], [9.288, 2.88, 10.204], [3.942, 8.202, 5.219], [2.356, 4.507, 4.181], [9.22, 6.505, 9.623], [3.759, 7.083, 11.065], [1.984, 10.288, 10.901], [1.28, 6.916, 4.599], [6.906, 0.706, 10.704], [2.955, 4.87, 1.416], [9.043, 6.615, 2.54], [6.644, 10.772, 1.668]], "Ti": [[10.463, 10.364, 4.169], [2.861, 3.343, 0.306], [10.802, 6.486, 8.635], [8.804, 7.151, 5.195], [5.577, 10.311, 8.363], [1.525, 0.367, 11.028], [6.922, 10.748, 11.579], [6.076, 4.734, 4.492], [1.239, 3.985, 2.864]]}}, "structure_relaxed_by_dft": {"cubic_cell_side_angstrom": 11.695, "positions_angstrom": {"La": [[9.507, 6.058, 0.322], [3.452, 6.678, 3.507], [3.735, 9.28, 0.702], [1.354, 3.37, 8.922], [10.553, 10.167, 0.57], [5.266, 5.413, 0.45], [3.097, 0.133, 7.04], [5.903, 7.467, 6.351], [7.218, 7.969, 9.8], [10.844, 1.489, 5.78], [11.093, 2.42, 0.44], [1.694, 0.249, 3.19], [11.362, 7.493, 3.002], [9.518, 9.824, 7.097], [1.513, 6.315, 0.192], [7.618, 2.632, 0.322], [3.45, 3.448, 6.008], [9.222, 4.188, 3.563], [7.186, 1.171, 6.187], [4.979, 2.137, 9.757], [7.926, 4.307, 8.693], [0.463, 5.138, 5.877], [1.491, 8.994, 5.684], [4.918, 1.888, 2.937], [4.873, 10.151, 4.105], [9.237, 0.576, 9.614], [8.314, 0.453, 2.995], [0.762, 9.036, 9.322], [7.422, 8.337, 2.167], [3.898, 6.21, 8.909]], "O": [[0.601, 0.288, 0.868], [3.162, 1.696, 4.545], [4.492, 11.603, 9.0], [8.394, 7.588, 6.904], [9.466, 9.855, 2.555], [8.857, 11.053, 5.068], [5.537, 5.137, 2.838], [11.552, 3.383, 3.94], [6.174, 6.051, 8.469], [7.225, 6.863, 0.212], [10.75, 4.839, 7.877], [0.436, 6.558, 9.742], [0.231, 1.15, 10.003], [11.412, 10.771, 5.888], [0.237, 5.285, 2.03], [10.204, 5.915, 4.884], [8.844, 2.348, 4.994], [6.663, 2.502, 8.083], [7.255, 8.127, 4.515], [2.324, 5.157, 7.561], [1.803, 2.529, 1.857], [7.26, 2.578, 2.566], [10.063, 8.567, 4.918], [5.385, 10.802, 6.61], [5.669, 3.015, 5.03], [4.707, 2.891, 0.666], [11.086, 7.824, 0.554], [9.312, 0.721, 7.411], [5.166, 8.549, 8.388], [3.69, 11.218, 2.271], [10.838, 0.456, 3.534], [9.362, 0.7, 0.604], [2.761, 10.764, 4.987], [5.027, 8.288, 2.369], [0.441, 9.751, 3.438], [3.352, 2.318, 8.063], [1.064, 3.857, 11.275], [2.8, 1.612, 10.994], [0.913, 2.767, 6.679], [6.626, 4.164, 10.623], [2.062, 9.927, 7.761], [6.215, 0.386, 4.135], [7.455, 10.266, 8.575], [9.461, 3.896, 1.23], [7.598, 5.473, 5.104], [10.522, 10.177, 9.465], [11.284, 7.846, 7.516], [3.517, 4.291, 10.377], [2.189, 7.8, 1.821], [4.792, 5.535, 5.502], [5.681, 9.66, 10.905], [8.346, 9.617, 11.428], [9.303, 2.874, 10.215], [3.96, 8.22, 5.222], [2.32, 4.553, 4.208], [9.162, 6.493, 9.621], [3.735, 7.085, 11.052], [1.91, 10.239, 10.949], [1.274, 6.964, 4.628], [6.908, 0.707, 10.741], [2.959, 4.86, 1.43], [9.055, 6.648, 2.529], [6.67, 10.795, 1.683]], "Ti": [[10.512, 10.415, 4.169], [2.859, 3.328, 0.318], [10.722, 6.462, 8.606], [8.817, 7.199, 5.174], [5.613, 10.329, 8.368], [1.519, 0.333, 11.014], [6.925, 10.758, 11.602], [6.062, 4.708, 4.514], [1.233, 3.988, 2.882]]}}, "run_times": ["melt and quench on the learned potential PET-MAD-S 1.6 (with VASP's single points, to correct its pressure), 6 runs (97 to 102 atoms): 7,246 to 12,924 s each on 4 vCPUs (AMD EPYC).", "r²SCAN+rVV10 relaxation in VASP, 6 runs (97 to 102 atoms): 504 to 4,913 s each on 16 vCPUs (AMD EPYC).", "r²SCAN response to a field in VASP, 4 runs (97 to 102 atoms): 2,452 to 7,219 s each on 16 vCPUs (AMD EPYC).", "r²SCAN+rVV10 force constants in VASP, 4 runs (97 to 102 atoms): 819 to 2,397 s each on 16 vCPUs (AMD EPYC, Intel Xeon).", "r²SCAN+rVV10 elastic constants in VASP, 6 runs (97 to 102 atoms): 1,994 to 6,605 s each on 16 vCPUs (AMD EPYC, Intel Xeon).", "HSE06 levels in VASP, 4 runs (97 to 102 atoms): 368 to 480 s each on 16 vCPUs (AMD EPYC, Intel Xeon).", "r²SCAN optical spectrum in VASP, 4 runs (97 to 102 atoms): 1,121 to 1,966 s each on 16 vCPUs (AMD EPYC)."]}